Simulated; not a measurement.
{"series": "dissociative adsorption, as the face changes (reaction: NH₃(g) → NH₂* + H*; crystal: 4H-SiC; cover of the other sites: H)", "what_changes": "the face", "about": "These values are gathered from the members' own records, and the series may have further members that aren't given here. A pair of members is compared in the methods that have both. The methods disagree on it if two put it in opposite orders, each by more than any stated margin, and it's otherwise too close to tell if one is within that margin. Signs are counted likewise. A percentage is null where the mean size is within the margin. Agreement between methods doesn't show that they're right.", "quantities": [{"quantity": "the barrier from the lowest earlier minimum on the surface to the saddle, in eV", "methods_and_checks": ["Plane-wave PAW DFT on slabs in the DFT code, with no zero-point terms. A learned potential proposed the structures, r²SCAN+rVV10 converged them, and any other method is a single point on those. This sort of step missed our check against measurements. Against 3 measured activation energies of hydrides' and HCl's sticking on Si(001) and Ge(001), with zero-point terms added and the lowest of our mechanisms for each, r²SCAN+rVV10 was off by 0.33 eV on average (98% of their mean size), and too low in each. On the same structures the error was 0.26 eV (77%) in HSE06-D3(BJ), 0.21 eV (62%) in rev-vdW-DF2, 0.19 eV (57%) in RPBE. An apparent activation energy of sticking is only a rough measure of the saddle's energy from the gas. RPBE has no dispersion term, so can put a state that dispersion binds, as it does a large adsorbed molecule, far too high. The methods' agreement is therefore also counted without it."], "members": [{"member": "(000-1) with bilayer steps, at two neighbouring atoms of a step's edge (bare Si and bare Si)", "note": "Its own record lists a doubt.", "r²SCAN+rVV10": 0.01, "HSE06-D3(BJ)": 0.04, "rev-vdW-DF2": 0.02, "RPBE": 0.03, "ωB97M-V": 0.08}, {"member": "(000-1), at two neighbouring top atoms (bare C and bare C)", "note": "Its own record lists a doubt.", "r²SCAN+rVV10": 0.04, "HSE06-D3(BJ)": 0.05, "rev-vdW-DF2": 0.02, "RPBE": 0.02, "ωB97M-V": 0.11}, {"member": "(0001) with bilayer steps, at two neighbouring atoms of a step's edge (bare C and bare C)", "note": "Its own record lists a doubt.", "r²SCAN+rVV10": 0.23, "HSE06-D3(BJ)": 0.24, "rev-vdW-DF2": 0.18, "RPBE": 0.19, "ωB97M-V": 0.32}, {"member": "(0001), at two neighbouring top atoms (bare Si and bare Si)", "note": "Its own record lists a doubt.", "r²SCAN+rVV10": 0.08, "HSE06-D3(BJ)": 0.13, "rev-vdW-DF2": 0.09, "RPBE": 0.1, "ωB97M-V": 0.22}, {"member": "(11-20), at two bonded surface atoms (bare Si and bare C)", "r²SCAN+rVV10": 0.53, "HSE06-D3(BJ)": 0.54, "rev-vdW-DF2": 0.49, "RPBE": 0.48, "ωB97M-V": 0.64}], "agreement": {"margin": 0.03, "all methods but RPBE": {"on_each_member's_sign": {"agree": 3, "disagree": 0, "too_close_to_tell": 2}, "on_each_pair's_order": {"agree": 9, "disagree": 0, "too_close_to_tell": 1}}, "all methods": {"on_each_member's_sign": {"agree": 3, "disagree": 0, "too_close_to_tell": 2}, "on_each_pair's_order": {"agree": 9, "disagree": 0, "too_close_to_tell": 1}}, "HSE06-D3(BJ) against r²SCAN+rVV10": {"on_each_member's_sign": {"agree": 4, "disagree": 0, "too_close_to_tell": 1}, "on_each_pair's_order": {"agree": 9, "disagree": 0, "too_close_to_tell": 1}, "mean_difference": 0.022, "mean_absolute_difference_as_percent_of_the_mean_size": 12.4, "mean_absolute_difference_in_changes_between_members_as_percent_of_their_mean_size": 8.1}, "rev-vdW-DF2 against r²SCAN+rVV10": {"on_each_member's_sign": {"agree": 3, "disagree": 0, "too_close_to_tell": 2}, "on_each_pair's_order": {"agree": 9, "disagree": 0, "too_close_to_tell": 1}, "mean_difference": -0.018, "mean_absolute_difference_as_percent_of_the_mean_size": 14.6, "mean_absolute_difference_in_changes_between_members_as_percent_of_their_mean_size": 13.8}, "ωB97M-V against r²SCAN+rVV10": {"on_each_member's_sign": {"agree": 4, "disagree": 0, "too_close_to_tell": 1}, "on_each_pair's_order": {"agree": 9, "disagree": 0, "too_close_to_tell": 1}, "mean_difference": 0.096, "mean_absolute_difference_as_percent_of_the_mean_size": 53.9, "mean_absolute_difference_in_changes_between_members_as_percent_of_their_mean_size": 14.6}, "RPBE against r²SCAN+rVV10": {"on_each_member's_sign": {"agree": 3, "disagree": 0, "too_close_to_tell": 2}, "on_each_pair's_order": {"agree": 9, "disagree": 0, "too_close_to_tell": 1}, "mean_difference": -0.014, "mean_absolute_difference_as_percent_of_the_mean_size": 16.9, "mean_absolute_difference_in_changes_between_members_as_percent_of_their_mean_size": 16.3}}}, {"quantity": "the largest rise on the whole way from the reactants to the products, any desorption included, in eV", "methods_and_checks": ["Plane-wave PAW DFT on slabs in the DFT code, with no zero-point terms. A learned potential proposed the structures, r²SCAN+rVV10 converged them, and any other method is a single point on those. This sort of step missed our check against measurements. Against 3 measured activation energies of hydrides' and HCl's sticking on Si(001) and Ge(001), with zero-point terms added and the lowest of our mechanisms for each, r²SCAN+rVV10 was off by 0.33 eV on average (98% of their mean size), and too low in each. On the same structures the error was 0.26 eV (77%) in HSE06-D3(BJ), 0.21 eV (62%) in rev-vdW-DF2, 0.19 eV (57%) in RPBE. An apparent activation energy of sticking is only a rough measure of the saddle's energy from the gas. RPBE has no dispersion term, so can put a state that dispersion binds, as it does a large adsorbed molecule, far too high. The methods' agreement is therefore also counted without it."], "members": [{"member": "(000-1) with bilayer steps, at two neighbouring atoms of a step's edge (bare Si and bare Si)", "note": "Its own record lists a doubt.", "r²SCAN+rVV10": 0.01, "HSE06-D3(BJ)": 0.04, "rev-vdW-DF2": 0.02, "RPBE": 0.03, "ωB97M-V": 0.08}, {"member": "(000-1), at two neighbouring top atoms (bare C and bare C)", "note": "Its own record lists a doubt.", "r²SCAN+rVV10": 0.04, "HSE06-D3(BJ)": 0.05, "rev-vdW-DF2": 0.02, "RPBE": 0.02, "ωB97M-V": 0.11}, {"member": "(0001) with bilayer steps, at two neighbouring atoms of a step's edge (bare C and bare C)", "note": "Its own record lists a doubt.", "r²SCAN+rVV10": 0.23, "HSE06-D3(BJ)": 0.24, "rev-vdW-DF2": 0.18, "RPBE": 0.19, "ωB97M-V": 0.32}, {"member": "(0001), at two neighbouring top atoms (bare Si and bare Si)", "note": "Its own record lists a doubt.", "r²SCAN+rVV10": 0.08, "HSE06-D3(BJ)": 0.13, "rev-vdW-DF2": 0.09, "RPBE": 0.1, "ωB97M-V": 0.22}, {"member": "(11-20), at two bonded surface atoms (bare Si and bare C)", "r²SCAN+rVV10": 0.53, "HSE06-D3(BJ)": 0.54, "rev-vdW-DF2": 0.49, "RPBE": 0.48, "ωB97M-V": 0.64}], "agreement": {"margin": 0.03, "all methods but RPBE": {"on_each_member's_sign": {"agree": 3, "disagree": 0, "too_close_to_tell": 2}, "on_each_pair's_order": {"agree": 9, "disagree": 0, "too_close_to_tell": 1}}, "all methods": {"on_each_member's_sign": {"agree": 3, "disagree": 0, "too_close_to_tell": 2}, "on_each_pair's_order": {"agree": 9, "disagree": 0, "too_close_to_tell": 1}}, "HSE06-D3(BJ) against r²SCAN+rVV10": {"on_each_member's_sign": {"agree": 4, "disagree": 0, "too_close_to_tell": 1}, "on_each_pair's_order": {"agree": 9, "disagree": 0, "too_close_to_tell": 1}, "mean_difference": 0.022, "mean_absolute_difference_as_percent_of_the_mean_size": 12.4, "mean_absolute_difference_in_changes_between_members_as_percent_of_their_mean_size": 8.1}, "rev-vdW-DF2 against r²SCAN+rVV10": {"on_each_member's_sign": {"agree": 3, "disagree": 0, "too_close_to_tell": 2}, "on_each_pair's_order": {"agree": 9, "disagree": 0, "too_close_to_tell": 1}, "mean_difference": -0.018, "mean_absolute_difference_as_percent_of_the_mean_size": 14.6, "mean_absolute_difference_in_changes_between_members_as_percent_of_their_mean_size": 13.8}, "ωB97M-V against r²SCAN+rVV10": {"on_each_member's_sign": {"agree": 4, "disagree": 0, "too_close_to_tell": 1}, "on_each_pair's_order": {"agree": 9, "disagree": 0, "too_close_to_tell": 1}, "mean_difference": 0.096, "mean_absolute_difference_as_percent_of_the_mean_size": 53.9, "mean_absolute_difference_in_changes_between_members_as_percent_of_their_mean_size": 14.6}, "RPBE against r²SCAN+rVV10": {"on_each_member's_sign": {"agree": 3, "disagree": 0, "too_close_to_tell": 2}, "on_each_pair's_order": {"agree": 9, "disagree": 0, "too_close_to_tell": 1}, "mean_difference": -0.014, "mean_absolute_difference_as_percent_of_the_mean_size": 16.9, "mean_absolute_difference_in_changes_between_members_as_percent_of_their_mean_size": 16.3}}}, {"quantity": "the saddle's energy from the gas, in eV", "methods_and_checks": ["Plane-wave PAW DFT on slabs in the DFT code, with no zero-point terms. A learned potential proposed the structures, r²SCAN+rVV10 converged them, and any other method is a single point on those. This sort of step missed our check against measurements. Against 3 measured activation energies of hydrides' and HCl's sticking on Si(001) and Ge(001), with zero-point terms added and the lowest of our mechanisms for each, r²SCAN+rVV10 was off by 0.33 eV on average (98% of their mean size), and too low in each. On the same structures the error was 0.26 eV (77%) in HSE06-D3(BJ), 0.21 eV (62%) in rev-vdW-DF2, 0.19 eV (57%) in RPBE. An apparent activation energy of sticking is only a rough measure of the saddle's energy from the gas. RPBE has no dispersion term, so can put a state that dispersion binds, as it does a large adsorbed molecule, far too high. The methods' agreement is therefore also counted without it."], "members": [{"member": "(000-1) with bilayer steps, at two neighbouring atoms of a step's edge (bare Si and bare Si)", "note": "Its own record lists a doubt. The program warned of one of its states in RPBE.", "r²SCAN+rVV10": -1.15, "HSE06-D3(BJ)": -1.28, "rev-vdW-DF2": -1.25, "RPBE": -0.59, "ωB97M-V": -1.47}, {"member": "(000-1), at two neighbouring top atoms (bare C and bare C)", "note": "Its own record lists a doubt.", "r²SCAN+rVV10": -0.94, "HSE06-D3(BJ)": -1.16, "rev-vdW-DF2": -1.22, "RPBE": -0.56, "ωB97M-V": -1.27}, {"member": "(0001) with bilayer steps, at two neighbouring atoms of a step's edge (bare C and bare C)", "note": "Its own record lists a doubt.", "r²SCAN+rVV10": -0.89, "HSE06-D3(BJ)": -1.16, "rev-vdW-DF2": -1.15, "RPBE": -0.43, "ωB97M-V": -1.2}, {"member": "(0001), at two neighbouring top atoms (bare Si and bare Si)", "note": "Its own record lists a doubt.", "r²SCAN+rVV10": -1.68, "HSE06-D3(BJ)": -1.79, "rev-vdW-DF2": -1.76, "RPBE": -1.11, "ωB97M-V": -1.95}, {"member": "(11-20), at two bonded surface atoms (bare Si and bare C)", "r²SCAN+rVV10": -1.02, "HSE06-D3(BJ)": -1.05, "rev-vdW-DF2": -0.88, "RPBE": -0.33, "ωB97M-V": -0.95}], "agreement": {"margin": 0.03, "all methods but RPBE": {"on_each_member's_sign": {"agree": 5, "disagree": 0}, "on_each_pair's_order": {"agree": 6, "disagree": 2, "too_close_to_tell": 2}}, "all methods": {"on_each_member's_sign": {"agree": 5, "disagree": 0}, "on_each_pair's_order": {"agree": 6, "disagree": 2, "too_close_to_tell": 2}}, "HSE06-D3(BJ) against r²SCAN+rVV10": {"on_each_member's_sign": {"agree": 5, "disagree": 0}, "on_each_pair's_order": {"agree": 7, "disagree": 2, "too_close_to_tell": 1}, "mean_difference": -0.152, "mean_absolute_difference_as_percent_of_the_mean_size": 13.4, "mean_absolute_difference_in_changes_between_members_as_percent_of_their_mean_size": 33.0}, "rev-vdW-DF2 against r²SCAN+rVV10": {"on_each_member's_sign": {"agree": 5, "disagree": 0}, "on_each_pair's_order": {"agree": 7, "disagree": 2, "too_close_to_tell": 1}, "mean_difference": -0.116, "mean_absolute_difference_as_percent_of_the_mean_size": 15.1, "mean_absolute_difference_in_changes_between_members_as_percent_of_their_mean_size": 57.0}, "ωB97M-V against r²SCAN+rVV10": {"on_each_member's_sign": {"agree": 5, "disagree": 0}, "on_each_pair's_order": {"agree": 8, "disagree": 2}, "mean_difference": -0.232, "mean_absolute_difference_as_percent_of_the_mean_size": 22.9, "mean_absolute_difference_in_changes_between_members_as_percent_of_their_mean_size": 47.5}, "RPBE against r²SCAN+rVV10": {"on_each_member's_sign": {"agree": 5, "disagree": 0}, "on_each_pair's_order": {"agree": 7, "disagree": 2, "too_close_to_tell": 1}, "mean_difference": 0.532, "mean_absolute_difference_as_percent_of_the_mean_size": 46.8, "mean_absolute_difference_in_changes_between_members_as_percent_of_their_mean_size": 40.8}}}, {"quantity": "the adsorption energy, in eV", "methods_and_checks": ["Plane-wave PAW DFT on slabs in the DFT code, with no zero-point terms. A learned potential proposed the structures, r²SCAN+rVV10 converged them, and any other method is a single point on those. This sort of step missed our check against measurements. Against 3 measured activation energies of hydrides' and HCl's sticking on Si(001) and Ge(001), with zero-point terms added and the lowest of our mechanisms for each, r²SCAN+rVV10 was off by 0.33 eV on average (98% of their mean size), and too low in each. On the same structures the error was 0.26 eV (77%) in HSE06-D3(BJ), 0.21 eV (62%) in rev-vdW-DF2, 0.19 eV (57%) in RPBE. An apparent activation energy of sticking is only a rough measure of the saddle's energy from the gas. RPBE has no dispersion term, so can put a state that dispersion binds, as it does a large adsorbed molecule, far too high. The methods' agreement is therefore also counted without it."], "members": [{"member": "(000-1) with bilayer steps, at two neighbouring atoms of a step's edge (bare Si and bare Si)", "note": "Its own record lists a doubt. The program warned of one of its states in RPBE.", "r²SCAN+rVV10": -1.16, "HSE06-D3(BJ)": -1.31, "rev-vdW-DF2": -1.27, "RPBE": -0.62, "ωB97M-V": -1.55}, {"member": "(000-1), at two neighbouring top atoms (bare C and bare C)", "note": "Its own record lists a doubt.", "r²SCAN+rVV10": -0.98, "HSE06-D3(BJ)": -1.2, "rev-vdW-DF2": -1.23, "RPBE": -0.58, "ωB97M-V": -1.38}, {"member": "(0001) with bilayer steps, at two neighbouring atoms of a step's edge (bare C and bare C)", "note": "Its own record lists a doubt.", "r²SCAN+rVV10": -1.12, "HSE06-D3(BJ)": -1.4, "rev-vdW-DF2": -1.34, "RPBE": -0.63, "ωB97M-V": -1.52}, {"member": "(0001), at two neighbouring top atoms (bare Si and bare Si)", "note": "Its own record lists a doubt.", "r²SCAN+rVV10": -1.76, "HSE06-D3(BJ)": -1.92, "rev-vdW-DF2": -1.85, "RPBE": -1.21, "ωB97M-V": -2.17}, {"member": "(11-20), at two bonded surface atoms (bare Si and bare C)", "r²SCAN+rVV10": -1.55, "HSE06-D3(BJ)": -1.6, "rev-vdW-DF2": -1.37, "RPBE": -0.81, "ωB97M-V": -1.59}], "agreement": {"margin": 0.03, "all methods but RPBE": {"on_each_member's_sign": {"agree": 5, "disagree": 0}, "on_each_pair's_order": {"agree": 8, "disagree": 1, "too_close_to_tell": 1}}, "all methods": {"on_each_member's_sign": {"agree": 5, "disagree": 0}, "on_each_pair's_order": {"agree": 8, "disagree": 1, "too_close_to_tell": 1}}, "HSE06-D3(BJ) against r²SCAN+rVV10": {"on_each_member's_sign": {"agree": 5, "disagree": 0}, "on_each_pair's_order": {"agree": 9, "disagree": 1}, "mean_difference": -0.172, "mean_absolute_difference_as_percent_of_the_mean_size": 13.1, "mean_absolute_difference_in_changes_between_members_as_percent_of_their_mean_size": 26.6}, "rev-vdW-DF2 against r²SCAN+rVV10": {"on_each_member's_sign": {"agree": 5, "disagree": 0}, "on_each_pair's_order": {"agree": 8, "disagree": 1, "too_close_to_tell": 1}, "mean_difference": -0.098, "mean_absolute_difference_as_percent_of_the_mean_size": 12.9, "mean_absolute_difference_in_changes_between_members_as_percent_of_their_mean_size": 49.7}, "ωB97M-V against r²SCAN+rVV10": {"on_each_member's_sign": {"agree": 5, "disagree": 0}, "on_each_pair's_order": {"agree": 9, "disagree": 0, "too_close_to_tell": 1}, "mean_difference": -0.328, "mean_absolute_difference_as_percent_of_the_mean_size": 25.0, "mean_absolute_difference_in_changes_between_members_as_percent_of_their_mean_size": 37.7}, "RPBE against r²SCAN+rVV10": {"on_each_member's_sign": {"agree": 5, "disagree": 0}, "on_each_pair's_order": {"agree": 9, "disagree": 0, "too_close_to_tell": 1}, "mean_difference": 0.544, "mean_absolute_difference_as_percent_of_the_mean_size": 41.4, "mean_absolute_difference_in_changes_between_members_as_percent_of_their_mean_size": 37.2}}}, {"quantity": "the reaction energy, in eV", "methods_and_checks": ["Plane-wave PAW DFT on slabs in the DFT code, with no zero-point terms. A learned potential proposed the structures, r²SCAN+rVV10 converged them, and any other method is a single point on those. This sort of step missed our check against measurements. Against 3 measured activation energies of hydrides' and HCl's sticking on Si(001) and Ge(001), with zero-point terms added and the lowest of our mechanisms for each, r²SCAN+rVV10 was off by 0.33 eV on average (98% of their mean size), and too low in each. On the same structures the error was 0.26 eV (77%) in HSE06-D3(BJ), 0.21 eV (62%) in rev-vdW-DF2, 0.19 eV (57%) in RPBE. An apparent activation energy of sticking is only a rough measure of the saddle's energy from the gas. RPBE has no dispersion term, so can put a state that dispersion binds, as it does a large adsorbed molecule, far too high. The methods' agreement is therefore also counted without it."], "members": [{"member": "(000-1) with bilayer steps, at two neighbouring atoms of a step's edge (bare Si and bare Si)", "note": "Its own record lists a doubt. The program warned of one of its states in RPBE.", "r²SCAN+rVV10": -3.5, "HSE06-D3(BJ)": -3.62, "rev-vdW-DF2": -3.41, "RPBE": -2.78, "ωB97M-V": -4.0}, {"member": "(000-1), at two neighbouring top atoms (bare C and bare C)", "note": "Its own record lists a doubt.", "r²SCAN+rVV10": -2.89, "HSE06-D3(BJ)": -3.12, "rev-vdW-DF2": -3.08, "RPBE": -2.47, "ωB97M-V": -3.39}, {"member": "(0001) with bilayer steps, at two neighbouring atoms of a step's edge (bare C and bare C)", "note": "Its own record lists a doubt.", "r²SCAN+rVV10": -2.69, "HSE06-D3(BJ)": -2.96, "rev-vdW-DF2": -2.88, "RPBE": -2.19, "ωB97M-V": -3.15}, {"member": "(0001), at two neighbouring top atoms (bare Si and bare Si)", "note": "Its own record lists a doubt.", "r²SCAN+rVV10": -3.69, "HSE06-D3(BJ)": -3.81, "rev-vdW-DF2": -3.6, "RPBE": -2.98, "ωB97M-V": -4.17}, {"member": "(11-20), at two bonded surface atoms (bare Si and bare C)", "r²SCAN+rVV10": -3.47, "HSE06-D3(BJ)": -3.49, "rev-vdW-DF2": -3.23, "RPBE": -2.65, "ωB97M-V": -3.57}], "agreement": {"margin": 0.03, "all methods but RPBE": {"on_each_member's_sign": {"agree": 5, "disagree": 0}, "on_each_pair's_order": {"agree": 9, "disagree": 0, "too_close_to_tell": 1}}, "all methods": {"on_each_member's_sign": {"agree": 5, "disagree": 0}, "on_each_pair's_order": {"agree": 9, "disagree": 0, "too_close_to_tell": 1}}, "HSE06-D3(BJ) against r²SCAN+rVV10": {"on_each_member's_sign": {"agree": 5, "disagree": 0}, "on_each_pair's_order": {"agree": 9, "disagree": 0, "too_close_to_tell": 1}, "mean_difference": -0.152, "mean_absolute_difference_as_percent_of_the_mean_size": 4.7, "mean_absolute_difference_in_changes_between_members_as_percent_of_their_mean_size": 23.4}, "rev-vdW-DF2 against r²SCAN+rVV10": {"on_each_member's_sign": {"agree": 5, "disagree": 0}, "on_each_pair's_order": {"agree": 9, "disagree": 0, "too_close_to_tell": 1}, "mean_difference": 0.008, "mean_absolute_difference_as_percent_of_the_mean_size": 4.9, "mean_absolute_difference_in_changes_between_members_as_percent_of_their_mean_size": 43.7}, "ωB97M-V against r²SCAN+rVV10": {"on_each_member's_sign": {"agree": 5, "disagree": 0}, "on_each_pair's_order": {"agree": 9, "disagree": 0, "too_close_to_tell": 1}, "mean_difference": -0.408, "mean_absolute_difference_as_percent_of_the_mean_size": 12.6, "mean_absolute_difference_in_changes_between_members_as_percent_of_their_mean_size": 32.2}, "RPBE against r²SCAN+rVV10": {"on_each_member's_sign": {"agree": 5, "disagree": 0}, "on_each_pair's_order": {"agree": 9, "disagree": 0, "too_close_to_tell": 1}, "mean_difference": 0.634, "mean_absolute_difference_as_percent_of_the_mean_size": 19.5, "mean_absolute_difference_in_changes_between_members_as_percent_of_their_mean_size": 39.1}}}]}